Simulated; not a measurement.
{"material": "amorphous Al₅₂La₂₉Ta₁₀Si₉ oxide", "family": "silicate, aluminate and oxynitride glasses", "design": {"Al": 52, "Mg": 0, "Sr": 0, "La": 29, "Y": 0, "Sc": 0, "Ta": 10, "Ti": 0, "nitrogen": 0}, "nominal_atomic_percent": {"Al": 19.66, "La": 10.96, "Ta": 3.78, "Si": 3.4, "O": 62.19}, "method": "A learned potential (a NEP fitted to r²SCAN) cooled 16 melts of about 401 atoms from 3280 K at 7 K/ps in LAMMPS. Anions were kept from pairing in the melts, and any percentage of N in the name is of the anions. The densities and neighbours are the potential's, at 300 K, over the 16 that stayed amorphous. The mean coordination counts the anions around a cation, which lie within 2.4 Å of Al, 3.2 Å of La, 2.1 Å of Si and 2.6 Å of Ta. The neighbours are counted in the same way. The rest are means over small cells, which the potential quenched faster. r²SCAN in the DFT code relaxed the atoms without spin, in a cell whose volume the potential had set, and HSE06 was run on the result. A gap lies between a cell's highest filled and lowest empty levels at Γ, so tail and defect states count. The formation energy is from the elements' crystals and O₂ and N₂ molecules, with no correction. The quench is many orders of magnitude faster than any real melt's, and the glass has no hydrogen or pores, so a deposited film may be denser or lighter. This composition may crystallise or unmix when it is really melted.", "check_against_measurements": {"summary": "This method's density was compared with 56 measurements on bulk silicate, aluminate and oxynitride glasses, of which 23 were new after the potential's last refit. It was 4% low on average and 11% low at worst, in the only glass with Ta, and a change between two glasses was off by 3.7% (root mean square). Only one glass had Ti, and every one with nitrogen also had Mg, Sr, Sc, Y or La. The number density is the same quantity over the known mean mass, so it has the same errors. No deposited film was compared, and nor was any gap, formation energy or coordination number.", "properties": {"density": {"bar": "met", "least_change_taken_as_resolved": "8%"}, "number density": {"bar": "met", "least_change_taken_as_resolved": "8%"}}}, "density_g_per_cm3": {"mean": 4.666, "standard_error": 0.015}, "atoms_per_nm3": {"mean": 73.417, "standard_error": 0.206}, "mean_coordination": {"mean": 5.299, "standard_error": 0.017}, "formation_energy_ev_per_atom": {"mean": -3.298, "standard_error": 0.005}, "r2scan_gap_ev": {"mean": 4.278, "standard_error": 0.094}, "hse06_gap_ev": {"mean": 5.447, "standard_error": 0.059}, "each_glass_density_g_per_cm3": [4.605, 4.697, 4.699, 4.679, 4.583, 4.63, 4.694, 4.626, 4.682, 4.697, 4.773, 4.623, 4.546, 4.716, 4.733, 4.665], "neighbours": {"Al": {"O": {"number": 4.265, "distance_angstrom": 1.8}}, "La": {"O": {"number": 7.366, "distance_angstrom": 2.585}}, "Si": {"O": {"number": 4.0, "distance_angstrom": 1.636}}, "Ta": {"O": {"number": 5.851, "distance_angstrom": 2.009}}}, "small_cells": {"asked": 6, "relaxed": 6, "with_hse06": 6, "whose_relaxation_ended_early": 0, "with_crystalline_order": 0}, "run_times": ["a learned potential's quench at 7 K/ps in LAMMPS, 4 melts to a run, 4 runs (399 to 402 atoms): 2,458 to 2,512 s each on 4 vCPUs (Intel Xeon).", "a learned potential's quench of 6 small cells in LAMMPS (82 atoms): 144 s on 4 vCPUs (Intel Xeon).", "r²SCAN relaxation, 6 runs (79 to 82 atoms): 30 to 78 s each on 16 vCPUs (AMD EPYC, Intel Xeon).", "r²SCAN single point, 6 runs (79 to 82 atoms): 7 to 22 s each on 16 vCPUs (AMD EPYC, Intel Xeon).", "HSE06 single point, 6 runs (79 to 82 atoms): 14 to 25 s each on 16 vCPUs (AMD EPYC, Intel Xeon)."]}